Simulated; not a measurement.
{"formula": "Zn3P2S8", "space_group": "P-4n2", "property": "pair of antisites", "of": {"defect": "P and S on each other's sites", "charge": 0}, "method": {"name": "r²SCAN supercell, relaxed in a fixed cell", "program": "dft", "known_error": "It wasn't checked against measurement; in our tests larger cells changed it by up to 0.52 eV, and may change it by more where the two atoms aren't neighbours or leave their sites."}, "notes": ["Two nearby atoms of unlike elements, from among P and S, were exchanged in a supercell of 78 atoms that repeats every 11.1 Å, and all atoms were relaxed in the fixed cell.", "Only the neutral defect was calculated, though in a crystal with a gap a charged one may cost less.", "An element's sites are numbered in the order in which the structure lists them.", "The remaining notes are on the crystal's structure and ground state.", "The gap in r²SCAN is typically 20 to 30% too narrow, by our tests."], "values": {"energy_to_exchange_two_nearby_atoms_eV": 4.07}, "structure": {"cell": {"a": 7.833, "c": 9.096}, "sites": [["Zn", "2a", 0, 0, 0], ["Zn", "4h", 0, 0.5, 0.0154], ["P", "4f", 0.2423, 0.2577, 0.25], ["S", "8i", 0.0235, 0.7485, 0.8622], ["S", "8i", 0.0312, 0.237, 0.3749]], "relaxed_in": "r²SCAN", "starting_structure": "a measured one from the Crystallography Open Database"}, "ground_state": {"method": "r²SCAN", "program": "dft", "energy_above_hull_meV_per_atom": 0, "magnetic_order": "none"}, "notes_on_the_results": {"notes": ["The cheapest pair is P–S1 (2.10 Å), whose exchange takes 4.07 eV.", "The mean distance to the atoms that were nearest to each site goes from 2.06 to 2.07 Å with S on P's site (1 P and 3 S) and from 2.22 to 2.20 Å with P on S1's site (1 Zn and 1 S, which end at 2.09 to 2.32 Å).", "The crystal's gap in r²SCAN is 2.72 eV, and the swap leaves 2.0 empty states in it, about 1.9 eV above the valence band. Its filled levels lie up to about 0.1 eV above the valence band.", "A learned potential (PET-OMat) gave DFT its first guesses, and found no other low minimum by pushing the atoms around this pair, leaving aside any in which it goes back. Also relaxed: P–S2 (2.01 Å), 0.21 eV higher. The relaxation kept any symmetry that the pair has, which may be all that stops its atoms from going back."]}, "run_times": {"this_property": ["The learned potential PET-OMat, relaxations of a supercell with an antisite pair (78 atoms, 2 defect positions): 45 s on 16 vCPUs (AMD EPYC).", "r²SCAN relaxation in a fixed cell, 3 runs (78 atoms, 4 k-points): from 24 s (7 steps) to 31 s (5 steps) on 16 vCPUs (AMD EPYC), summing to 80 s.", "r²SCAN single point, 5 runs (78 atoms): from 26 s (4 k-points, spin-polarised) to 41 s (15 k-points) on 16 vCPUs (AMD EPYC), summing to 2.6 min.", "r²SCAN single point, 2 runs (26 atoms): 14 s (12 k-points) and 37 s (45 k-points) on 4 vCPUs (AMD EPYC).", "Together these used 79 vCPU-minutes.", "Its runs, timed or not, include those on the perfect crystal."]}}